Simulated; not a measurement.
{"formula": "LuNi2Al3", "space_group": "P6/mmm", "property": "phonon-limited electrical resistivity", "method": {"name": "Harmonic phonons and their coupling to the electrons by linear response in r²SCAN, without spin–orbit coupling, and then the Boltzmann equation, whose result our own script scales to the converged plasma energy", "program": "dft", "known_error": "In our tests it gave 0.35 to 1.6 times the measured resistivities of 37 compounds, and typically 0.85 times."}, "notes": ["The mesh of phonons stands for a supercell 12 Å wide. The electrons' smearing of 0.4 eV, with which the phonons were calculated, can hide a weak charge-density wave. For the sums over the Fermi surface, the phonons and their coupling were interpolated onto a much denser mesh.", "The resistivity that is given without an axis is the inverse of the conductivity's mean over directions, the mean free path is a mean too, and the plasma energy a root mean square.", "In our tests on 20 superconductors, λ in r²SCAN was typically 1.5 times the value inferred from experiment."], "caution": "Some of these results are doubtful; see the notes after them.", "structure": {"cell": {"a": 8.862, "c": 4.031}, "sites": [["Lu", "1a", 0, 0, 0], ["Lu", "2d", "1/3", "2/3", 0.5], ["Ni", "6l", 0.1808, 0.3616, 0], ["Al", "3f", 0.5, 0, 0], ["Al", "6k", 0.2985, 0, 0.5]], "relaxed_in": "r²SCAN", "starting_structure": "a calculated one from the Materials Project"}, "values": {"resistivity_300K_microohm_cm": 14, "resistivity_by_axis_300K_microohm_cm": {"a": 18, "c": 9.8}, "resistivity_rise_300K_percent_per_K": 0.38, "resistivity_77K_microohm_cm": 1.9, "resistivity_of_8nm_wire_along_best_of_three_axes_300K_microohm_cm": 18, "current_weighted_mean_free_path_300K_nm": 13, "drude_lifetime_300K_fs": 19, "electronic_thermal_conductivity_by_wiedemann_franz_300K_W_per_m_K": 51, "plasma_energy_eV": 4.3, "plasma_energy_by_axis_eV": {"a": 3.9, "c": 5.0}, "root_mean_square_fermi_speed_1e6_m_per_s": 0.54, "states_of_both_spins_at_fermi_level_per_eV_per_atom": 0.38, "electron_phonon_coupling_lambda": 0.24, "transport_electron_phonon_coupling": 0.24, "phonon_energy_below_which_half_of_the_transport_coupling_lies_meV": 20, "phonon_energy_below_which_half_of_the_resistivity_at_77K_lies_meV": 12}, "ground_state": {"method": "r²SCAN", "program": "dft", "energy_above_hull_meV_per_atom": 2, "magnetic_order": "none"}, "notes_on_the_results": {"notes": ["In μΩ cm, the resistivity is 1207 times the transport coupling, λ_tr, over the square of the plasma energy in eV, times 0.93 for how fully 300 K excites the phonons, and times 0.99 for the rest: the current favours the states that scatter least, and the bands change within kT of the Fermi level. The rise with temperature and the value at 77 K are by Ziman's formula, which at 77 K lay 10 to 80% above the full Boltzmann equation in our tests.", "The wire is a square one along c, the best of three directions at right angles, whose walls scatter every electron diffusely. Wires in other directions may differ: in our two tests on cubic metals, they gave up to 7% more in NiAl, and about twice as much in ReO₃.", "The mean free path isn't scaled to the converged plasma energy, and its convergence with the mesh for the Fermi surface wasn't checked. With an eighth of the points on the mesh for the Fermi surface, the resistivity comes out 2% lower, and changes by up to 3% along single directions, and the wire's differs by 1%. The full mesh's density of states is within 3% of the converged one. The phonons' own mesh wasn't refined. At q = (0, 0, 0.5) and q = (0.5, 0, 0.5) in the reciprocal axes of the cell that is given, where a distortion would double the primitive cell, the phonons are merely interpolated, so an instability there could be missed.", "The remaining notes are on the crystal's structure and ground state.", "Learned potentials relaxed some other structures of this formula and put them higher, and DFT didn't calculate them, so one may still be lower."]}, "run_times": {"this_property": ["r²SCAN single point, 2 runs (18 atoms): 8 s (54 k-points) and 32 s (432 k-points) on 4 vCPUs (AMD EPYC).", "r²SCAN relaxation (18 atoms, 225 k-points, 4 steps): 17 s on 16 vCPUs (AMD EPYC).", "r²SCAN DFPT electron–phonon coupling with its ground state, Boltzmann resistivity and Eliashberg equations (18 atoms, 324 k-points, 12-point q-mesh, 6,144-point fine k- and q-mesh): 36 min on 60 vCPUs (Intel Xeon).", "Together these used 37 vCPU-hours."]}}